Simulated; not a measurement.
{"formula": "Rb2S2", "space_group": "P-62m", "property": "orbital make-up of the electronic states", "method": {"name": "r²SCAN+rVV10, with Löwdin's projections of the states", "program": "our DFT code", "known_error": "In our tests on 61 crystals, our DFT code and VASP agreed within 0.05 eV on a centre and 1 point on a share nine times in ten, but another choice of orbitals often changes a share by 10 to 60% of itself, and typically moves a centre by 0.1 eV, or by 0.3 for an early metal's d and 0.7 for a metal's p."}, "notes": ["Our DFT code projects the states on free atoms' orbitals, made orthogonal by Löwdin's method, and our own script averages over energy, so counts and shares are approximate.", "A shell's centre is the mean energy of the middle 80% of its filled states, over all its element's atoms, and its marks are the means around their 10% and 90% points. Its count includes its share of the bonds, so a formally empty shell has one too.", "Energies are from the valence-band top, and states are counted down to −17 eV. A shell may have gaps between its marks, so its centre is a mean and needn't be a level. Weight in a distant band can pull a mark far out, and the centre too.", "The shares of the highest filled and the lowest empty state are means over any states that are degenerate with them. Those within 0.3 eV can differ, since a flatter band nearby can outweigh that state.", "These states are calculated without spin–orbit coupling, which would split Rb 4p.", "The remaining notes are on the crystal's structure and ground state.", "The gap in r²SCAN+rVV10 is typically 20 to 30% too narrow, by our tests."], "caution": "Some of these results are doubtful; see the notes after them.", "structure": {"cell": {"a": 8.855, "c": 5.981}, "sites": [["Rb", "3f", 0.3054, 0, 0], ["Rb", "3g", 0.6408, 0, 0.5], ["S", "2e", 0, 0, 0.3228], ["S", "4h", "1/3", "2/3", 0.1786]], "relaxed_in": "r²SCAN+rVV10", "starting_structure": "a calculated one from the Materials Project"}, "values": {"filled_shells": {"Rb 4p": {"electrons_per_atom": 6.0, "centre_eV": -10.8, "lower_mark_eV": -11.1, "upper_mark_eV": -10.4}, "S 3p": {"electrons_per_atom": 4.8, "centre_eV": -1.95, "lower_mark_eV": -5.0, "upper_mark_eV": -0.1}}, "shares_within_0.3_eV_of_the_valence_band_top_percent": {"S 3p": 95, "the rest": 5}, "shares_within_0.3_eV_of_the_conduction_band_bottom_percent": {"S 3p": 57, "the rest": 43}, "shares_of_the_highest_filled_state_percent": {"S 3p": 97, "the rest": 3}, "shares_of_the_lowest_empty_state_percent": {"S 3p": 50, "the rest": 50}}, "ground_state": {"method": "r²SCAN+rVV10", "program": "our DFT code", "energy_above_hull_meV_per_atom": 0, "magnetic_order": "none"}, "notes_on_the_results": {"notes": ["The highest energy at which Rb 4p holds most of the states is −10.45 eV, and the next band begins 0.45 eV above that.", "The rest of the states lies in shells that aren't named, such as most elements' outer s, or in no orbital, as between the atoms. At the conduction-band bottom it is so large that the named shells are a poor description. Most metals' empty p shells aren't projected on, so their neighbours' counts and shares take in part of that weight."]}, "run_times": {"this_property": ["Our DFT code, r²SCAN+rVV10 single point with density of states (12 atoms, 80 k-points, 640-point k-mesh for the density of states): 30 s on 16 vCPUs (AMD EPYC)."]}}